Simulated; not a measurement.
{"subject": "A step of wet etching: the Si–C bond of Si(OH)₂–CH₂ in the ring Si(OH)₂CH₂(SiH₂CH₂), attacked in water by HF, with 3 further water molecules", "context": "The cluster is a free molecule that stands for one site of SiC or SiCO, with no lattice to hold it. The etchant is met in dilute HF. Clusters and etchants are crossed systematically, so this needn't be a workable etch, and one step's rate isn't a film's etch rate.", "cluster_smiles": "O[Si:1]1(O)C[SiH2][CH2:2]1", "etchant_smiles": "[FH:3]", "numbered_atoms": "1 is the centre, 2 leaves it, and 3 or an atom like it attacks. Protons on N, O, S and halogens are free to move, so the names are of the starting forms.", "total_charge": 0, "method": {"search": "A learned potential (OrbMol-v2), with a correction for the solvent that we fitted to DFT, searched at random for the complexes, intermediates and saddles, with protons passing directly or by way of the other molecules. It kept only paths on which the named etchant breaks the named bond, though a water may bind the centre too, and which leave the cluster's other bonds whole. So an attack by another of the molecules, on another bond or on a capping group may be faster. Most of that search ran on a quicker network that we taught to copy the potential, which then refined the lowest. All structures are closed shells, so no path by way of radicals, or of the solid's own electrons and holes, was searched.", "structures_and_vibrations": "B3LYP-D4 in PySCF, in a C-PCM continuum of water with SMD's radii (but at least 2 Å for metals), then converged the lowest candidates, followed each saddle downhill to both its ends by relaxations in short steps, and gave the vibrations, by differences of its forces. Its basis is def2-SVP on H to F, and def2-TZVP on heavier atoms without the main groups' f functions, with diffuse functions on N, chalcogens and halogens. Every structure, vibration and energy here is from DFT or beyond. ", "energies": "Final energies are single points by PySCF, in the def2-TZVPD basis with density fitting, in SMD's continuum of water at 25 °C, with SMD18's radii for Br and I and at least 2 Å for each metal. Elements past Kr have def2's scalar-relativistic core potentials, and there is no other relativity, no spin–orbit coupling and no counterpoise correction. The second continuum is C-PCM, with 1.2 times the van der Waals radii (1.32 Å for H, and at least 2.4 Å for metals) and no surface tensions. The values in a vacuum are on the same structures. There most ions with two or more negative charges don't bind their last electrons, which only the basis holds in. CCSD(T) is a composite estimate of its basis limit in a vacuum, with ωB97M-V's solvation energy added: Hartree–Fock in quadruple zeta, MP2's correlation extrapolated from triple and quadruple zeta (both by PySCF), and Psi4's DLPNO-CCSD(T) less its local MP2 in triple zeta, with its normal cut-offs, but for a tight one on pairs and looser ones on triples. The bases are jun-cc-pV(n+d)Z for H, B to F and Al to Cl, cc-pwCVnZ for the d block, and aug-cc-pwCVnZ less its highest diffuse shell for the heavier p block, with core potentials from Cu on. The d block's outer cores and the heavier p block's d shells are correlated, and other cores are frozen. On 14 small reactions of ours, the local approximation was 0.014 eV (0.6% of their mean size) from canonical CCSD(T) on average, and at most 0.04 eV (3%), and bound every complex a little too weakly.", "charges_and_bond_orders": "Charges, Wiberg's bond orders (both in intrinsic atomic orbitals) and frontier levels are ωB97M-V's in SMD. Atoms are numbered by their lines in that point's own structure, and angles are in degrees.", "free_energies": "A free energy adds to each method's energy the zero-point and thermal terms of a rigid rotor and harmonic oscillator, with Grimme's free-rotor entropy for soft modes, at 1 mol/L. Each state is the lowest arrangement that was found for it, with no symmetry number or entropy of conformers, so values are for one bond. Changes of conformer and of hydrogen bonds, the moves of protons away from an intermediate's centre or within the reactants' and products' complexes, and a metal's uptake of water are all taken to be fast.", "barriers_and_rates": "The barrier is the largest rise in free energy along the path, from the separate reactants, their complex, or any intermediate that is reached before that rise's top. B3LYP-D4, with estimated thermal terms, judges which minima off the path are so reached. But where such a minimum seemed deep enough to raise the barrier, and its way in lay within about 30 kJ/mol of that top, ωB97M-V at 25 °C settles it for all methods. Every method's barrier is along the path that is lowest by ωB97M-V, which needn't be its own lowest. Rates are Eyring's, with no tunnelling or recrossing. The continuum is that of pure water at 25 °C at every temperature, which is a rough stand-in for a hot or concentrated bath, and its own entropy is counted in the energy. Bringing molecules together costs a gas's entropy here, so a barrier from the separate reactants probably grows too fast with temperature, by roughly 15 kJ/mol in 100 K, and these rates give no reliable activation energy."}, "known_errors": "These calculations missed their check against measurements, in every method. On 31 measured rates of molecules in water, ωB97M-V's barriers are 13 kJ/mol (17%) off on average, which is over a hundredfold in rate. It orders 49 of 53 clearly different pairs of molecules' rates rightly, but its differences are about as far off as the measured ones are large. Against 19 etch rates of Si, Ge and their compounds, each taken as one site's barrier, it's 27 kJ/mol (30%) off, and orders only 16 of 21 clear pairs rightly, so it doesn't predict selectivities. Its 22 activation energies are 30 kJ/mol (51%) too low on average. No molecule tested an oxidation, fluoride's attack on Si, or any bond of Si or Ge but Si–O, and nothing tested HfO₂, ZrO₂, a low-k film or any III–V compound but AlN. In our own tests, three new searches in place of the one, with an earlier and less thorough way of following them up, moved 102 barriers by 4 kJ/mol (6%) on average, 13 of them by over 10, and by at most 26. Converging and vibrating the structures again in a triple-zeta basis on every atom moved 21 smaller cases' barriers by 1.2 kJ/mol (1.4%) on average, and by at most 4. The forces leave out the grid's response. Adding it, on a finer grid, moved 34 structures' free energies by 0.3 kJ/mol on average (0.4% of a typical barrier), and by at most 3.", "separate_reactants": {"about": "The zero of every level is the cluster alone at 1 mol/L, and the etchant together with its waters at 1 mol/L, each in the continuum.", "cluster": {"centre": "Si2", "centre's_charge": 1.72, "centre's_neighbours": [{"atoms": "Si2–C6", "group": "CH₂(Si), which leaves", "length_ang": 1.874, "bond_order": 0.78, "charge": -1.14}, {"atoms": "Si2–O1", "group": "OH", "length_ang": 1.655, "bond_order": 0.76, "charge": -0.9, "hydrogen_bonds_accepted": 0, "angle_from_the_leaving_atom": 110}, {"atoms": "Si2–O3", "group": "OH", "length_ang": 1.656, "bond_order": 0.76, "charge": -0.91, "hydrogen_bonds_accepted": 0, "angle_from_the_leaving_atom": 115}, {"atoms": "Si2–C4", "group": "CH₂(Si)", "length_ang": 1.874, "bond_order": 0.78, "charge": -1.14, "angle_from_the_leaving_atom": 94}], "highest_filled_eV": -10.122, "lowest_empty_eV": 0.829}, "etchant_with_its_waters": {"molecules": "HF + 3 H₂O", "highest_filled_eV": -11.694}}, "mechanism": "associative: the centre takes a new group, and the bond breaks afterwards", "lowest_path_found": [{"point": "the reactants' complex", "molecules": "Si₂C₂H₈O₂ + HF + 3 H₂O", "free_energy_at_25_C_kJ_per_mol": {"ωB97M-V": 24.0, "PBE0-D3(BJ)": 18.3, "r²SCAN-D4": 17.2, "LC-ωPBE-D3(BJ)": 23.7, "CCSD(T)": 25.9, "ωB97M-V in C-PCM": 21.2}, "energy_without_thermal_terms_by_ωB97M-V_kJ_per_mol": -30.9, "centre": "Si2", "centre's_charge": 1.71, "centre's_neighbours": [{"atoms": "Si2–C6", "group": "CH₂(Si), which leaves", "length_ang": 1.872, "bond_order": 0.79, "charge": -1.13}, {"atoms": "Si2–O1", "group": "OH", "length_ang": 1.667, "bond_order": 0.72, "charge": -0.87, "hydrogen_bonds_accepted": 1, "angle_from_the_leaving_atom": 118}, {"atoms": "Si2–O3", "group": "OH", "length_ang": 1.644, "bond_order": 0.78, "charge": -0.89, "hydrogen_bonds_accepted": 1, "angle_from_the_leaving_atom": 110}, {"atoms": "Si2–C4", "group": "CH₂(Si)", "length_ang": 1.877, "bond_order": 0.78, "charge": -1.13, "angle_from_the_leaving_atom": 93}]}, {"point": "saddle 1", "what": "Between the two ends of its descents, Si2–F7 forms and H24 moves from F7 to O10.", "unstable_mode_per_cm": "222i", "that_mode_mostly_changes": ["Si2–F7", "F7–H24", "O10–H24"], "free_energy_at_25_C_kJ_per_mol": {"ωB97M-V": 65.9, "PBE0-D3(BJ)": 66.4, "r²SCAN-D4": 58.2, "LC-ωPBE-D3(BJ)": 70.0, "CCSD(T)": 72.4, "ωB97M-V in C-PCM": 68.8}, "energy_without_thermal_terms_by_ωB97M-V_kJ_per_mol": 6.7, "centre": "Si2", "centre's_charge": 1.69, "centre's_neighbours": [{"atoms": "Si2–C6", "group": "CH₂(Si), which leaves", "length_ang": 1.886, "bond_order": 0.78, "charge": -1.11}, {"atoms": "Si2–O1", "group": "OH", "length_ang": 1.684, "bond_order": 0.71, "charge": -0.86, "hydrogen_bonds_accepted": 1, "angle_from_the_leaving_atom": 121}, {"atoms": "Si2–O3", "group": "OH", "length_ang": 1.684, "bond_order": 0.7, "charge": -0.86, "hydrogen_bonds_accepted": 1, "angle_from_the_leaving_atom": 117}, {"atoms": "Si2–C4", "group": "CH₂(Si)", "length_ang": 1.933, "bond_order": 0.72, "charge": -1.13, "angle_from_the_leaving_atom": 89}, {"atoms": "Si2–F7", "group": "F", "length_ang": 2.207, "bond_order": 0.2, "charge": -0.6, "hydrogen_bonds_accepted": 1, "angle_from_the_leaving_atom": 84}], "other_changing_bonds": [{"atoms": "F7–H24", "length_ang": 1.209, "bond_order": 0.35}, {"atoms": "O10–H24", "length_ang": 1.146, "bond_order": 0.48}], "other_imaginary_modes_counted_as_real_per_cm": ["7i"]}, {"point": "intermediate 1", "what": "an adduct", "molecules": "Si₂C₂H₈O₂F⁻ + H₃O⁺ + 2 H₂O", "free_energy_at_25_C_kJ_per_mol": {"ωB97M-V": 63.6, "PBE0-D3(BJ)": 64.3, "r²SCAN-D4": 54.7, "LC-ωPBE-D3(BJ)": 68.7, "CCSD(T)": 67.3, "ωB97M-V in C-PCM": 69.8}, "energy_without_thermal_terms_by_ωB97M-V_kJ_per_mol": -8.3, "centre": "Si2", "centre's_charge": 1.71, "centre's_neighbours": [{"atoms": "Si2–C6", "group": "CH₂(Si), which leaves", "length_ang": 1.997, "bond_order": 0.65, "charge": -1.13}, {"atoms": "Si2–O1", "group": "OH", "length_ang": 1.713, "bond_order": 0.66, "charge": -0.88, "hydrogen_bonds_accepted": 1, "angle_from_the_leaving_atom": 96}, {"atoms": "Si2–O3", "group": "OH", "length_ang": 1.733, "bond_order": 0.63, "charge": -0.84, "hydrogen_bonds_accepted": 1, "angle_from_the_leaving_atom": 96}, {"atoms": "Si2–C4", "group": "CH₂(Si)", "length_ang": 1.913, "bond_order": 0.74, "charge": -1.11, "angle_from_the_leaving_atom": 85}, {"atoms": "Si2–F7", "group": "F", "length_ang": 1.781, "bond_order": 0.42, "charge": -0.63, "hydrogen_bonds_accepted": 1, "angle_from_the_leaving_atom": 178}]}, {"point": "saddle 2", "what": "Between the two ends of its descents, Si2–C6 breaks, H20 moves from O9 to O8 and H21 moves from O8 to C6.", "unstable_mode_per_cm": "206i", "that_mode_mostly_changes": ["Si2–C6"], "free_energy_at_25_C_kJ_per_mol": {"ωB97M-V": 95.9, "PBE0-D3(BJ)": 95.2, "r²SCAN-D4": 83.9, "LC-ωPBE-D3(BJ)": 103.4, "CCSD(T)": 104.5, "ωB97M-V in C-PCM": 108.1}, "energy_without_thermal_terms_by_ωB97M-V_kJ_per_mol": 35.3, "centre": "Si2", "centre's_charge": 1.8, "centre's_neighbours": [{"atoms": "Si2–C6", "group": "CH₂(Si), which leaves", "length_ang": 2.585, "bond_order": 0.25, "charge": -1.23}, {"atoms": "Si2–O1", "group": "OH", "length_ang": 1.662, "bond_order": 0.74, "charge": -0.91, "hydrogen_bonds_accepted": 0, "angle_from_the_leaving_atom": 86}, {"atoms": "Si2–O3", "group": "OH", "length_ang": 1.68, "bond_order": 0.69, "charge": -0.87, "hydrogen_bonds_accepted": 1, "angle_from_the_leaving_atom": 87}, {"atoms": "Si2–C4", "group": "CH₂(Si)", "length_ang": 1.86, "bond_order": 0.78, "charge": -1.14, "angle_from_the_leaving_atom": 77}, {"atoms": "Si2–F7", "group": "F", "length_ang": 1.669, "bond_order": 0.54, "charge": -0.63, "hydrogen_bonds_accepted": 0, "angle_from_the_leaving_atom": 180}], "other_changing_bonds": [{"atoms": "O8–H20", "length_ang": 1.418, "bond_order": 0.26}, {"atoms": "O9–H20", "length_ang": 1.069, "bond_order": 0.58}]}, {"point": "the products' complex", "molecules": "Si₂C₂H₉O₂F + 3 H₂O", "free_energy_at_25_C_kJ_per_mol": {"ωB97M-V": -169.4, "PBE0-D3(BJ)": -160.1, "r²SCAN-D4": -171.1, "LC-ωPBE-D3(BJ)": -165.7, "CCSD(T)": -172.3, "ωB97M-V in C-PCM": -167.5}, "energy_without_thermal_terms_by_ωB97M-V_kJ_per_mol": -228.0, "centre": "Si2", "centre's_charge": 1.9, "centre's_neighbours": [{"atoms": "Si2–C6", "group": "CH₃(Si), which leaves", "length_ang": 3.847, "bond_order": 0, "charge": -0.89}, {"atoms": "Si2–O1", "group": "OH", "length_ang": 1.638, "bond_order": 0.75, "charge": -0.91, "hydrogen_bonds_accepted": 1}, {"atoms": "Si2–O3", "group": "OH", "length_ang": 1.626, "bond_order": 0.8, "charge": -0.94, "hydrogen_bonds_accepted": 0}, {"atoms": "Si2–C4", "group": "CH₂(Si)", "length_ang": 1.84, "bond_order": 0.78, "charge": -1.16}, {"atoms": "Si2–F7", "group": "F", "length_ang": 1.625, "bond_order": 0.61, "charge": -0.59, "hydrogen_bonds_accepted": 0}], "imaginary_modes_counted_as_real_per_cm": ["48i"]}], "barrier": {"at_25_C_kJ_per_mol": {"ωB97M-V": 95.9, "PBE0-D3(BJ)": 95.2, "r²SCAN-D4": 83.9, "LC-ωPBE-D3(BJ)": 103.4, "CCSD(T)": 104.5, "ωB97M-V in C-PCM": 108.1}, "range_over_the_methods_kJ_per_mol": 24.2, "that_range_as_percent_of_ωB97M-V's_barrier": 25, "by_ωB97M-V_it_runs": "from the separate reactants to saddle 2", "its_parts_by_ωB97M-V_kJ_per_mol": {"energy_in_a_vacuum": 78.3, "the_continuum": -42.9, "zero_point_energy": 6.3, "thermal_enthalpy": -2.7, "minus_T_times_entropy": 56.9}, "the_same_rise_by_the_structures'_B3LYP-D4_kJ_per_mol": 111.8}, "rates": [{"celsius": 25, "barrier_by_ωB97M-V_kJ_per_mol": 95.9, "log10_of_the_rate_per_second_with_1_mol_per_L_of_etchant": {"ωB97M-V": -4.0, "PBE0-D3(BJ)": -3.9, "r²SCAN-D4": -1.9, "LC-ωPBE-D3(BJ)": -5.3, "CCSD(T)": -5.5, "ωB97M-V in C-PCM": -6.1}, "log10_of_the_dilute_rate_constant_from_the_separate_reactants_by_ωB97M-V_L_per_mol_s": -4.0}, {"celsius": 80, "barrier_by_ωB97M-V_kJ_per_mol": 107.0, "log10_of_the_rate_per_second_with_1_mol_per_L_of_etchant": {"ωB97M-V": -3.0, "PBE0-D3(BJ)": -2.8, "r²SCAN-D4": -1.2, "LC-ωPBE-D3(BJ)": -4.1, "CCSD(T)": -4.2, "ωB97M-V in C-PCM": -4.7}}], "another_path": {"mechanism": "dissociative: the bond breaks before the new group binds", "points": ["the reactants' complex", {"point": "saddle 3", "what": "Between the two ends of its descents, Si2–C6 breaks, H11 moves from O1 to O8, H19 moves from F7 to C6 and H21 moves from O8 to F7.", "unstable_mode_per_cm": "445i", "that_mode_mostly_changes": ["F7–H19", "C6–H19"], "free_energy_at_25_C_kJ_per_mol": {"ωB97M-V": 117.5, "PBE0-D3(BJ)": 109.5, "r²SCAN-D4": 97.0, "LC-ωPBE-D3(BJ)": 114.7, "CCSD(T)": 128.3, "ωB97M-V in C-PCM": 122.2}, "energy_without_thermal_terms_by_ωB97M-V_kJ_per_mol": 66.9, "centre": "Si2", "centre's_charge": 1.78, "centre's_neighbours": [{"atoms": "Si2–C6", "group": "CH₃(Si), which leaves", "length_ang": 2.046, "bond_order": 0.44, "charge": -1.11}, {"atoms": "Si2–O1", "group": "OH", "length_ang": 1.616, "bond_order": 0.84, "charge": -0.91, "hydrogen_bonds_accepted": 0, "angle_from_the_leaving_atom": 109}, {"atoms": "Si2–O3", "group": "OH", "length_ang": 1.608, "bond_order": 0.86, "charge": -0.91, "hydrogen_bonds_accepted": 0, "angle_from_the_leaving_atom": 107}, {"atoms": "Si2–C4", "group": "CH₂(Si)", "length_ang": 1.844, "bond_order": 0.81, "charge": -1.12, "angle_from_the_leaving_atom": 93}], "other_changing_bonds": [{"atoms": "C6–H19", "length_ang": 1.243, "bond_order": 0.55}, {"atoms": "F7–H19", "length_ang": 1.382, "bond_order": 0.22}, {"atoms": "F7–H21", "length_ang": 1.635, "bond_order": 0.11}], "other_imaginary_modes_counted_as_real_per_cm": ["14i"]}, {"point": "intermediate 2", "what": "an intermediate with the bond broken and nothing in its place", "molecules": "Si₂C₂H₈O₂ + HF + 3 H₂O", "free_energy_at_25_C_kJ_per_mol": {"ωB97M-V": 50.5, "PBE0-D3(BJ)": 49.1, "r²SCAN-D4": 42.0, "LC-ωPBE-D3(BJ)": 54.8, "CCSD(T)": 52.2, "ωB97M-V in C-PCM": 45.6}, "energy_without_thermal_terms_by_ωB97M-V_kJ_per_mol": 3.5, "centre": "Si2", "centre's_charge": 1.81, "centre's_neighbours": [{"atoms": "Si2–C6", "group": "CH₃(Si), which leaves", "length_ang": 3.651, "bond_order": 0, "charge": -0.9}, {"atoms": "Si2–O1", "group": "OH", "length_ang": 1.584, "bond_order": 0.96, "charge": -0.9, "hydrogen_bonds_accepted": 0, "angle_from_the_leaving_atom": 123}, {"atoms": "Si2–O3", "group": "O", "length_ang": 1.551, "bond_order": 1.16, "charge": -0.98, "hydrogen_bonds_accepted": 2, "angle_from_the_leaving_atom": 87}, {"atoms": "Si2–C4", "group": "CH₂(Si)", "length_ang": 1.814, "bond_order": 0.89, "charge": -1.13, "angle_from_the_leaving_atom": 58}]}, {"point": "held point 1", "what": "No lower saddle was found for this part, in which Si2–F7 forms, H11 moves from O8 to O1 and H21 moves from F7 to O8. In its place this is the structure relaxed with Si2–F7 held apart, from which DFT falls to the bonded side when it's let go.", "force_left_on_that_bond_eV_per_ang": 0.08, "free_energy_at_25_C_kJ_per_mol": {"ωB97M-V": 55.0, "PBE0-D3(BJ)": 56.3, "r²SCAN-D4": 45.7, "LC-ωPBE-D3(BJ)": 61.0, "CCSD(T)": 57.6, "ωB97M-V in C-PCM": 54.4}, "energy_without_thermal_terms_by_ωB97M-V_kJ_per_mol": 3.9, "centre": "Si2", "centre's_charge": 1.78, "centre's_neighbours": [{"atoms": "Si2–C6", "group": "CH₃(Si), which leaves", "length_ang": 3.671, "bond_order": 0, "charge": -0.89}, {"atoms": "Si2–O1", "group": "O", "length_ang": 1.548, "bond_order": 1.21, "charge": -1.02, "hydrogen_bonds_accepted": 2, "angle_from_the_leaving_atom": 123}, {"atoms": "Si2–O3", "group": "OH", "length_ang": 1.596, "bond_order": 0.92, "charge": -0.9, "hydrogen_bonds_accepted": 0, "angle_from_the_leaving_atom": 84}, {"atoms": "Si2–C4", "group": "CH₂(Si)", "length_ang": 1.815, "bond_order": 0.88, "charge": -1.13, "angle_from_the_leaving_atom": 57}, {"atoms": "Si2–F7", "group": "FH", "length_ang": 3.277, "bond_order": 0, "charge": -0.58, "hydrogen_bonds_accepted": 0, "angle_from_the_leaving_atom": 147}]}, "the products' complex"], "barrier_at_25_C_kJ_per_mol": {"ωB97M-V": 117.5, "PBE0-D3(BJ)": 109.5, "r²SCAN-D4": 97.0, "LC-ωPBE-D3(BJ)": 114.7, "CCSD(T)": 128.3, "ωB97M-V in C-PCM": 122.2}}, "net_reaction": {"about": "That bond's reaction with the neutral reagent, between separate molecules in the continuum with no explicit water, each at 1 mol/L but for water, which is pure. Against eight measured equilibria, ωB97M-V's net reactions are 28 kJ/mol (109%) too favourable for the four in which HF replaces a borate's OH, and 6 (47%) off on average for the rest. Against the NBS tables (Wagman et al., J. Phys. Chem. Ref. Data 11, Suppl. 2, 1982), ωB97M-V in SMD hydrates a lone HF 14 kJ/mol (43%) too weakly, and a water 4 kJ/mol (16%) too strongly, which by itself makes the side with HF too high.", "smiles": "F + O[Si]1(O)C[SiH2]C1 >> C[SiH2]C[Si](O)(O)F", "free_energy_at_25_C_kJ_per_mol": {"ωB97M-V": -191.6, "PBE0-D3(BJ)": -182.4, "r²SCAN-D4": -196.8, "LC-ωPBE-D3(BJ)": -188.6, "CCSD(T)": -191.0, "ωB97M-V in C-PCM": -191.4}, "energy_without_thermal_terms_by_ωB97M-V_kJ_per_mol": -231.7}, "other_saddles_or_held_points": {"about": "These are the structures' own B3LYP-D4 energies, with no thermal terms, above the reactants' complex. None is on the paths above.", "list": [{"between": ["intermediate 2", "an intermediate with the bond broken and nothing in its place"], "is_a_saddle": true, "energy_kJ_per_mol": 14.5, "changing_bonds_ang": ["O–H 1.17", "O–H 1.25"]}, {"between": ["the reactants' complex", "an adduct"], "is_a_saddle": true, "energy_kJ_per_mol": 69.4, "changing_bonds_ang": ["Si–F 2.38", "O–H 1.08", "O–H 1.39"]}, {"between": ["the reactants' complex", "a side reaction's product"], "is_a_saddle": true, "energy_kJ_per_mol": 116.6, "changing_bonds_ang": ["Si–C 2.00", "C–H 1.29", "F–H 1.46", "O–H 1.03", "O–H 1.38"]}]}, "starts_in_the_search": 7997, "series": ["Si(OH)₂ in a ring of CH₂ and SiH₂, in which what changes is the ring's size", "Si(OH)₂–CH₂ in the ring Si(OH)₂CH₂(SiH₂CH₂) with each etchant"], "structures_ang": {"the separate cluster": ["O -1.714 1.531 0.023", "Si -0.494 0.537 -0.489", "O -0.257 0.656 -2.123", "C -0.641 -1.275 -0.031", "Si 0.983 -1.063 0.940", "C 1.034 0.803 0.562", "H -2.599 1.409 -0.355", "H 0.000 1.516 -2.490", "H -1.506 -1.510 0.609", "H -0.609 -1.992 -0.866", "H 0.877 -1.388 2.385", "H 2.122 -1.815 0.354", "H 0.872 1.437 1.448", "H 1.932 1.156 0.031"], "the reactants' complex": ["O 1.442 0.256 0.634", "Si 0.394 -0.821 -0.086", "O -0.953 0.051 -0.445", "C 0.072 -2.411 0.857", "Si 0.334 -3.325 -0.791", "C 0.999 -1.737 -1.602", "F -0.748 3.329 2.046", "O 0.907 2.929 0.377", "O -0.584 2.432 -1.825", "O -2.316 1.149 1.567", "H 2.277 -0.068 1.006", "H -1.792 1.941 1.826", "H 0.874 -2.644 1.579", "H -0.901 -2.521 1.359", "H 1.295 -4.456 -0.739", "H -0.938 -3.792 -1.400", "H 2.101 -1.753 -1.669", "H 0.588 -1.442 -2.578", "H -0.008 3.167 1.313", "H 0.417 2.874 -0.488", "H 1.216 2.001 0.524", "H -0.097 2.299 -2.652", "H -0.767 1.526 -1.482", "H -1.482 0.431 0.315", "H -2.328 0.585 2.355"], "saddle 1": ["O -0.588 0.994 0.961", "Si -0.050 -0.555 0.578", "O -0.139 -0.956 -1.055", "C -1.385 -1.715 1.358", "Si 0.022 -2.760 2.050", "C 1.274 -1.416 1.608", "F 1.641 0.641 -0.184", "O 0.110 0.490 -3.378", "O -0.671 3.345 -0.453", "O 1.273 2.268 -1.845", "H -1.442 0.969 1.420", "H 0.549 2.824 -1.421", "H -2.102 -2.209 0.683", "H -1.955 -1.222 2.165", "H -0.063 -3.110 3.495", "H 0.246 -4.019 1.287", "H 2.206 -1.697 1.097", "H 1.535 -0.798 2.485", "H -0.886 -1.545 -1.242", "H -0.020 -0.071 -2.573", "H -0.783 0.708 -3.686", "H -0.662 2.543 0.125", "H -0.412 4.082 0.122", "H 1.485 1.484 -1.036", "H 0.818 1.723 -2.560"], "intermediate 1": ["O 1.496 0.606 0.098", "Si 0.186 -0.228 -0.624", "O -1.385 0.222 -0.051", "C 0.535 -1.684 -1.815", "Si 1.011 -0.482 -3.174", "C 0.123 0.894 -2.275", "F 0.235 -1.289 0.805", "O 0.871 1.636 2.556", "O -1.554 0.823 2.416", "O -1.077 -1.615 3.106", "H 1.775 1.372 -0.424", "H -1.807 0.875 -0.630", "H -0.437 -2.150 -2.065", "H 1.216 -2.480 -1.478", "H 2.487 -0.275 -3.250", "H 0.553 -0.824 -4.554", "H 0.572 1.901 -2.258", "H -0.908 0.990 -2.661", "H -1.494 -0.104 2.835", "H 1.008 2.596 2.516", "H 1.180 1.285 1.679", "H -0.622 1.237 2.561", "H -1.567 0.615 1.398", "H -1.814 -2.241 3.033", "H -0.584 -1.682 2.254"], "saddle 2": ["O 1.077 1.294 0.675", "Si -0.408 1.267 -0.070", "O -1.462 0.001 0.257", "C -0.659 2.204 -1.657", "Si -0.340 0.801 -2.864", "C 0.705 -0.279 -1.818", "F -1.121 2.273 1.055", "O 1.281 -2.020 0.410", "O 0.854 -1.445 2.791", "O -1.569 -0.788 2.832", "H 1.729 0.743 0.218", "H -1.252 -0.792 -0.261", "H -1.635 2.713 -1.705", "H 0.132 2.972 -1.731", "H 0.176 1.307 -4.180", "H -1.640 0.133 -3.185", "H 1.765 0.038 -1.865", "H 0.660 -1.338 -2.133", "H 0.991 -2.250 3.321", "H 1.053 -1.681 1.768", "H 0.993 -1.337 -0.278", "H 2.227 -2.166 0.247", "H -0.160 -1.172 2.871", "H -1.746 -0.024 3.403", "H -1.654 -0.454 1.899"], "the products' complex": ["O -1.100 0.684 1.138", "Si 0.445 1.175 1.373", "O 0.747 2.453 0.415", "C 1.656 -0.205 1.250", "Si 1.932 -0.980 -0.442", "C 0.374 -1.741 -1.136", "F 0.544 1.798 2.870", "O -1.757 -1.756 1.986", "O 0.077 2.202 -2.160", "O -2.272 1.058 -1.348", "H -1.371 -0.223 1.457", "H 0.557 2.380 -0.563", "H 2.631 0.164 1.617", "H 1.337 -1.006 1.941", "H 2.991 -2.020 -0.316", "H 2.451 0.058 -1.376", "H -0.019 -2.508 -0.450", "H 0.573 -2.220 -2.108", "H -2.706 -1.870 2.159", "H -1.949 0.937 -0.425", "H -1.553 -2.406 1.294", "H 0.615 1.529 -2.605", "H -0.407 -0.978 -1.282", "H -2.994 1.701 -1.283", "H -0.802 1.773 -2.004"], "saddle 3": ["O 0.137 1.900 0.489", "Si 0.197 0.451 1.201", "O 1.398 -0.544 0.810", "C -0.126 0.584 3.012", "Si -1.894 0.078 2.672", "C -1.560 -0.540 0.856", "F -0.790 -0.372 -1.631", "O 0.205 1.973 -2.156", "O 0.833 -2.089 -2.751", "O 2.719 -0.651 -1.444", "H 0.210 2.008 -0.505", "H 1.876 -0.553 -0.079", "H 0.037 1.570 3.468", "H 0.418 -0.189 3.579", "H -2.447 -1.055 3.443", "H -2.839 1.213 2.614", "H -1.488 -1.637 0.930", "H -2.528 -0.260 0.402", "H -1.085 -0.384 -0.281", "H 1.102 1.885 -2.512", "H -0.165 1.052 -2.135", "H 0.764 -1.999 -3.713", "H 0.140 -1.483 -2.378", "H 2.766 0.225 -1.857", "H 2.121 -1.182 -2.032"], "intermediate 2": ["O -1.747 -0.588 -0.910", "Si -0.870 0.632 -0.410", "O 0.612 0.842 -0.813", "C -1.723 1.743 0.743", "Si -1.584 1.255 2.575", "C 0.201 1.022 3.059", "F 2.132 2.628 -0.143", "O 2.409 -0.664 -2.190", "O -1.118 -2.519 -2.425", "O 1.452 -3.192 -2.018", "H 1.588 -3.526 -1.119", "H 1.754 -0.115 -1.691", "H -2.792 1.788 0.477", "H -1.281 2.748 0.636", "H -2.226 2.337 3.363", "H -2.357 0.002 2.779", "H 0.782 1.934 2.847", "H 0.287 0.797 4.134", "H 1.496 1.905 -0.410", "H 1.877 -2.294 -2.031", "H 3.261 -0.491 -1.763", "H -1.453 -1.353 -1.542", "H -1.182 -2.277 -3.362", "H -0.171 -2.800 -2.285", "H 0.655 0.187 2.499"], "held point 1": ["O 0.947 0.078 -0.991", "Si -0.199 0.268 0.032", "O -0.026 -0.048 1.587", "C -1.886 0.769 -0.415", "Si -3.020 -0.638 -0.996", "C -3.068 -2.012 0.264", "F 0.893 3.353 0.194", "O 2.211 2.357 -1.611", "O 2.277 -0.855 2.451", "O 3.325 -0.883 -0.051", "H 1.853 1.435 -1.512", "H 0.872 -0.354 1.966", "H -2.354 1.238 0.467", "H -1.825 1.513 -1.227", "H -4.368 -0.055 -1.213", "H -2.510 -1.135 -2.300", "H -2.071 -2.467 0.389", "H -3.396 -1.628 1.244", "H 2.480 -0.579 -0.471", "H 3.156 2.298 -1.397", "H 1.478 3.005 -0.542", "H 2.787 -0.903 1.599", "H 2.728 -0.182 2.985", "H 3.482 -1.771 -0.406", "H -3.766 -2.804 -0.049"]}, "run_times": ["search by a learned potential (OrbMol-v2) plus a model of solvation (25 atoms): 780 s on 32 vCPUs (AMD EPYC).", "convergence of saddles, with the descents to their ends, by B3LYP-D4 in C-PCM water, in PySCF, 9 runs (25 atoms): 291 to 1,594 s each on 8 vCPUs (AMD EPYC, Intel Xeon).", "relaxation of the lowest candidates by B3LYP-D4 in C-PCM water, in PySCF, 5 runs (25 atoms): 285 to 709 s each on 8 vCPUs (AMD EPYC, Intel Xeon).", "vibrations by B3LYP-D4 in C-PCM water, in PySCF, 11 runs (16 to 25 atoms): 180 to 911 s each on 16 vCPUs (AMD EPYC, Intel Xeon).", "def2-TZVPD single points in PySCF, in four functionals in SMD water, and in ωB97M-V also in C-PCM and a vacuum, 17 runs (2 to 25 atoms): 11 to 923 s each on 4 vCPUs (AMD EPYC, Intel Xeon).", "search by a learned potential (OrbMol-v2) plus a model of solvation, 3 runs (11 to 16 atoms): 62 to 238 s each on 16 vCPUs (AMD EPYC).", "relaxation of the lowest candidates by B3LYP-D4 in C-PCM water, in PySCF, 4 runs (2 to 16 atoms): 12 to 215 s each on 4 vCPUs (AMD EPYC, Intel Xeon).", "vibrations by B3LYP-D4 in C-PCM water, in PySCF, 3 runs (2 to 14 atoms): 7 to 209 s each on 4 vCPUs (AMD EPYC).", "search by a learned potential (OrbMol-v2) plus a model of solvation (2 atoms): 11 s on 4 vCPUs (AMD EPYC)."]}